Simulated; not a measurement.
{"formula": "Na3ScF6", "space_group": "P2_1/c", "property": "point defect", "of": {"defect": "F vacancy", "site": ["F", "4e", 0.1474, 0.1792, 0.4455]}, "method": {"name": "r²SCAN supercell at one k-point, searched from several starting structures in PBEsol, corrected for its size, and set against HSE06's band edges", "program": "VASP 6.6.1, with our DFT code for the band edges and the permittivity, and pydefect 0.10.1 for the correction", "known_error": "Seven anion vacancies' levels were 0.6 eV from measured ones on average; formation energies were 0.5 eV off for Schottky and Frenkel pairs, nearly all in halides, and a like calculation of neutral oxygen vacancies was 0.8 eV off."}, "notes": ["Charges from +1 to −1 were calculated, in a supercell of 80 atoms whose images lie 11.1 Å apart. There, at one mean-value k-point, away from Γ, VASP relaxed nine defect structures with PBEsol, and then, with r²SCAN, the best at each charge that the defect held. A relaxation stops, often at its first step in the second functional, once it is predicted to gain under 4 meV more in the first or 8 meV in the second, and that gain is counted. One that runs out of steps may have up to 50 meV left. The size correction (after Kumagai and Oba) uses a static permittivity of 7 to 67 by axis. Of three sites it is on the one that is lowest at a charge of +1, by 0.04 and 0.07 eV in PBEsol. Its other charges were started only there, and on another site its levels may differ.", "The remaining notes are on the crystal's structure and ground state.", "The gap of a halide in r²SCAN is typically 25 to 35% too narrow, by our tests."], "caution": "Some of these results are doubtful; see the notes after them.", "structure": {"cell": {"a": 5.536, "b": 5.792, "c": 9.666, "beta": 123.73}, "sites": [["Na", "2a", 0, 0, 0], ["Na", "4e", 0.221, 0.0596, 0.7399], ["Sc", "2d", 0.5, 0, 0.5], ["F", "4e", 0.1474, 0.1792, 0.4455], ["F", "4e", 0.2483, 0.7137, 0.4198], ["F", "4e", 0.3966, 0.0682, 0.2681]], "relaxed_in": "r²SCAN", "starting_structure": "a measured one from the Crystallography Open Database"}, "values": {"host_band_gap_eV": 9.33, "stable_charges": [1, 0, -1], "transition_levels": [{"charges": "+1/0", "above_valence_band_eV": 7.36, "below_conduction_band_eV": 1.97}, {"charges": "0/-1", "above_valence_band_eV": 8.33, "below_conduction_band_eV": 1.0}], "formation_energy_with_fermi_level_at_valence_band_top_eV": {"+1": -6.31, "0": 1.05, "-1": 9.39}, "formation_energy_with_fermi_level_in_mid_gap_eV": -1.64, "growth_for_these_energies": {"favours_the_defect": "most", "chemical_potentials_from_elements_at_0_K_eV": {"F": -5.83}, "in_equilibrium_with": ["elemental Sc", "solid NaF from the Materials Project"]}, "opposite_growth": {"chemical_potentials_from_elements_at_0_K_eV": {"F": -1.09}, "in_equilibrium_with": ["F₂ gas at 1000 K and 1 bar"], "adds_to_formation_energy_eV": 4.74}, "unpaired_electrons": {"+1": 0, "0": 1, "-1": 0}, "capture_of_a_carrier": {"charge_before": 0, "captures": "hole", "zero_phonon_line_eV": 7.36, "relaxation_energy_eV": 2.18, "mean_phonon_energy_meV": 43, "huang_rhys_factor": 50.6, "classical_barrier_to_nonradiative_capture_eV": 3.09, "emission_peak_if_radiative_eV": 5.19, "emission_width_at_300_K_eV": 0.87}}, "ground_state": {"method": "r²SCAN", "program": "our DFT code", "energy_above_hull_meV_per_atom": 0, "magnetic_order": "none"}, "notes_on_the_results": {"notes": ["Aligned by the mean electrostatic potential, HSE06's valence-band top lies 1.05 eV below r²SCAN's, and its conduction-band bottom 0.29 eV above r²SCAN's, whose gap is 7.99 eV with the supercell's settings. Unless it is said below, a deep level stays put while those edges move, so its depth changes by that edge's shift.", "At a charge of +1, one F atom nearby moves 1.2 Å, to lie between two empty sites, and then has 1 Sc at 1.96 Å and 2 Na at 2.34 to 2.36 Å. At a charge of 0, with one unpaired electron and 72% of the atoms' spin on one Sc, its nearest Sc (at first 2.01 Å away) moves about 0.05 Å inwards, and its 2 nearest Na (at first 2.21 to 2.29 Å away) move by under 0.05 Å on average. At a charge of −1, its nearest Sc (at first 2.01 Å away) moves about 0.1 Å inwards, and its 2 nearest Na (at first 2.21 to 2.29 Å away) move by up to 0.2 Å inwards.", "At a charge of 0 the defect can capture a hole from the valence-band top, which frees 7.36 eV. The atoms then move, by 6.6 amu^½ Å in mass-weighted distance, and give 2.18 eV to phonons, so the emission peaks at 5.19 eV. Of that relaxation, 0.81 eV is the correction for the cell's size, mostly for the ions' polarisation beyond it. The motion and its forces are only those within the cell. By the forces that set off that motion, the phonons' mean energy is 43 meV, and so the Huang–Rhys factor is 51. That makes the band 0.72 eV wide at half its height in the cold, and 0.87 eV at 300 K. The two states' parabolas cross 3.1 eV up, which is the classical barrier to capture without light. Any error in HSE06's gap passes into these energies. Stiff modes rule the phonons' mean energy, so the Huang–Rhys factor is a lower bound. The hole is taken from its band's edge, though by this method it first traps itself in this crystal, by 2.26 eV, which would lower the zero-phonon line by as much. In our tests in GaN, this method's emission peaks were 0.15 to 0.9 eV too low.", "F₂ is taken as no richer than at 1000 K and 1 bar, and all else is at 0 K. With the Fermi level less than 6.31 eV above the valence-band top its energy is below zero, so it would form until it had pushed the Fermi level back.", "By this method, the last electron at a charge of −1 is bound hardly more deeply, if at all, than one that traps itself in the perfect crystal, which gains 1.95 eV with its self-interaction avoided. So it may belong or pass to the host, and that charge may not be stable. Only the nearest neighbours are listed, so longer bonds may be left out. HSE06 often makes so wide a gap too narrow, by a few tenths of an eV or, in the widest, by over 2 eV, so levels may lie further from one edge or both than is given, and one just inside the true gap may be missed. The edges' error also passes into the formation energies of charged states, and of those with a shallow or localised carrier."]}, "run_times": {"this_property": ["Our DFT code, r²SCAN single point (20 atoms, 36 k-points): 8 s on 4 vCPUs (AMD EPYC).", "Our DFT code, HSE06 single point with band energies (20 atoms, 24 k-points, bands at 8 k-points): 95 s on 16 vCPUs (AMD EPYC).", "Our DFT code, r²SCAN single point with band energies (20 atoms, 72 k-points, bands at 4 k-points): 17 s on 4 vCPUs (AMD EPYC).", "Our DFT code, r²SCAN DFPT Γ-point phonons, permittivity and Born charges with their ground state (20 atoms, 36 k-points, further k-points of its own for the field's response): 33 s on 16 vCPUs (AMD EPYC).", "pydefect, finite-size charge corrections, 10 runs: 2 to 4 s each on 4 vCPUs, summing to 25 s.", "Its runs, timed or not, include those on the perfect crystal, and any on an element, but not those behind its hull of competing phases."]}}